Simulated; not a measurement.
{"formula": "Sr3HfRuO7", "space_group": "I4mm", "property": "Raman spectrum", "method": {"name": "harmonic modes at Γ, from force constants by displacements in r²SCAN", "program": "The DFT code, with our own scripts for the modes and their symmetries", "known_error": "In our tests on 8 metals, half of 23 measured Raman lines were met within 2.1%, but three were 13 to 15% off."}, "notes": ["Only a few kinds of bond are examined in naming a mode's motion, so it may also stretch others.", "The lines' areas aren't calculated.", "The magnetic order has less symmetry than the atoms, and the modes are averaged over its domains, so any splitting that it causes is left out.", "Scattering by magnons is left out.", "The k-points can move a metal's low modes far: in our tests a denser mesh raised one by half in one metal, and made a large imaginary one real in another.", "Wavevectors q are in the reciprocal axes of the conventional cell.", "The values leave out spin–orbit coupling.", "The remaining notes are on the crystal's structure and ground state.", "Without a U, r²SCAN can turn an insulating oxide or halide with moments into a metal.", "The magnetic orders were compared without spin–orbit coupling, which is strong on Ru, and can change which is lowest.", "r²SCAN can give a metal moments that are too large, or that the real one lacks, and can choose the wrong order."], "caution": "Some of these results are doubtful; see the notes after them.", "values": {"lines_allowed_by_symmetry": 22, "strongest_line_cm-1": null, "strongest_line_percent_of_area": null, "strongest_line_efficiency_1e-9_per_cm_per_sr": null, "total_efficiency_1e-9_per_cm_per_sr": null, "lines": [{"frequency_cm-1": 71, "symmetry": "E", "kinetic_energy_and_motion": "Sr 77%"}, {"frequency_cm-1": 75, "symmetry": "E", "kinetic_energy_and_motion": "Sr 72%"}, {"frequency_cm-1": 98, "symmetry": "E", "kinetic_energy_and_motion": "Sr 55%, O 25%, Hf 19%"}, {"frequency_cm-1": 117, "symmetry": "E", "kinetic_energy_and_motion": "Sr 41%, Ru 30%, O 25%"}, {"frequency_cm-1": 129, "symmetry": "A1", "kinetic_energy_and_motion": "Sr 66%, Hf 22%"}, {"frequency_cm-1": 164, "symmetry": "B1", "kinetic_energy_and_motion": "O 100%"}, {"frequency_cm-1": 166, "symmetry": "A1", "kinetic_energy_and_motion": "Sr 61%, Hf 22%"}, {"frequency_cm-1": 166, "symmetry": "E", "kinetic_energy_and_motion": "O 84%"}, {"frequency_cm-1": 178, "symmetry": "A1", "kinetic_energy_and_motion": "Sr 54%, Ru 24%, O 19%"}, {"frequency_cm-1": 184, "symmetry": "A1", "kinetic_energy_and_motion": "Sr 72%"}, {"frequency_cm-1": 203, "symmetry": "E", "kinetic_energy_and_motion": "O 84%"}, {"frequency_cm-1": 224, "symmetry": "E", "kinetic_energy_and_motion": "O 85%"}, {"frequency_cm-1": 247, "symmetry": "E", "kinetic_energy_and_motion": "O 95%"}, {"frequency_cm-1": 277, "symmetry": "A1", "kinetic_energy_and_motion": "O 70%"}, {"frequency_cm-1": 278, "symmetry": "B1", "kinetic_energy_and_motion": "O 100%"}, {"frequency_cm-1": 292, "symmetry": "E", "kinetic_energy_and_motion": "O 72%, Ru 27%"}, {"frequency_cm-1": 386, "symmetry": "A1", "kinetic_energy_and_motion": "O 83%"}, {"frequency_cm-1": 493, "symmetry": "E", "kinetic_energy_and_motion": "O 95%; stretches Ru–O"}, {"frequency_cm-1": 515, "symmetry": "A1", "kinetic_energy_and_motion": "O 96%; stretches Hf–O"}, {"frequency_cm-1": 609, "symmetry": "A1", "kinetic_energy_and_motion": "O 92%; stretches Ru–O"}, {"frequency_cm-1": 673, "symmetry": "E", "kinetic_energy_and_motion": "O 97%; stretches Hf–O"}, {"frequency_cm-1": 720, "symmetry": "A1", "kinetic_energy_and_motion": "O 97%; stretches Hf–O and Ru–O"}], "optical_modes_by_where_symmetry_allows_them": {"Raman": "2B1", "Raman and infrared": "9A1 + 11E"}}, "structure": {"cell": {"a": 4.024, "c": 20.653}, "sites": [["Sr", "2a", 0, 0, 0], ["Sr", "2a", 0, 0, 0.1782], ["Sr", "2a", 0, 0, 0.3708], ["Hf", "2a", 0, 0, 0.7814], ["Ru", "2a", 0, 0, 0.5836], ["O", "2a", 0, 0, 0.4873], ["O", "2a", 0, 0, 0.6801], ["O", "2a", 0, 0, 0.8821], ["O", "4b", 0, 0.5, 0.0855], ["O", "4b", 0, 0.5, 0.28]], "relaxed_in": "r²SCAN", "starting_structure": "a calculated one, made by putting other elements into a structure from the Materials Project or the Crystallography Open Database and relaxing it with the learned potential PET-OMat"}, "ground_state": {"method": "r²SCAN", "program": "dft", "energy_above_hull_meV_per_atom": 44, "magnetic_order": "ferromagnetic", "kind_of_order_is_decided_in_this_method": false}, "notes_on_the_results": {"notes": ["In r²SCAN the crystal has no gap, so any laser would be in resonance.", "Its harmonic spectrum, by frozen waves, has a mode of 173i cm⁻¹ at q = (1/2, 1/2, 1/2), so the crystal may distort at 0 K, and all of this is for the undistorted structure. r²SCAN can invent an imaginary mode in a magnetic metal: in our test it gave a stable ferromagnet (hcp Co) a large one, in two programs.", "The remaining notes are on the crystal's structure and ground state.", "The magnetic order is undecided, since the lowest states are too close to rank with confidence."]}, "run_times": {"this_property": ["r²SCAN finite-difference Γ-point phonons with their ground state (12 atoms, 560 k-points, spin-polarised): 48 min on 16 vCPUs (Intel Xeon)."]}}